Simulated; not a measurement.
{"formula": "Ag3Cl8", "space_group": "C2/m", "property": "relaxed structure and formation energy", "method": {"name": "r²SCAN+rVV10", "program": "dft", "known_error": "On layered crystals in our tests, it missed measured formation enthalpies by 0.08 eV per atom and volumes by 1.9% on average. Its competing phases and elements may have used any of our builds. Put on one zero, their energies agreed within 0.13 meV per atom in nine of ten, but about one magnetic run in fifty ended in another state."}, "notes": ["DFT took every step of the relaxation. No distortion of lower symmetry was looked for, except any that an order of spins or orbitals brings, so the crystal may be unstable against one.", "The hull is built from a list of measured and predicted phases of these elements, in the same method. Most of those were relaxed by a learned potential and then loosely by DFT, which in a few left the potential's cell as it was.", "In our tests the cohesive energies of 22 transition metals missed by 0.4 eV per atom on average, and a compound carries its elements' errors in proportion.", "A label such as Ag1 counts that element's sites, in the structure's order.", "The formation energy is relative to fcc Ag and Cl₂ molecules.", "Without a U, r²SCAN+rVV10 can turn an insulating oxide or halide with moments into a metal.", "r²SCAN+rVV10 can give a metal moments that are too large, or that the real one lacks, and can choose the wrong order."], "caution": "Some of these results are doubtful; see the notes after them.", "structure": {"cell": {"a": 12.299, "b": 7.302, "c": 6.187, "beta": 103.02}, "sites": [["Ag", "2a", 0, 0, 0], ["Ag", "4f", 0.25, 0.25, 0.5], ["Cl", "4i", 0.1439, 0, 0.6185], ["Cl", "4i", 0.4398, 0, 0.3607], ["Cl", "8j", 0.1334, 0.2429, 0.1274]], "relaxed_in": "r²SCAN+rVV10", "before_relaxation": {"source": "a calculated one from the Alexandria database", "space_group": "P-1", "cell": {"a": 7.107, "b": 7.517, "c": 7.631, "alpha": 96.38, "beta": 113.87, "gamma": 106.92}, "sites": [["Ag", "1a", 0, 0, 0], ["Ag", "1b", 0, 0, 0.5], ["Ag", "1e", 0.5, 0.5, 0], ["Cl", "2i", 0.0754, 0.4139, 0.4682], ["Cl", "2i", 0.2269, 0.5737, 0.0606], ["Cl", "2i", 0.2527, 0.1192, 0.3557], ["Cl", "2i", 0.2939, 0.1569, 0.8942]]}}, "values": {"formation_energy_eV_per_atom": -0.463, "energy_above_hull_meV_per_atom": 45, "cohesive_energy_eV_per_atom": 2.28, "band_gap_eV": 0.0, "states_at_fermi_level_per_eV_per_atom": 0.11, "unenhanced_sommerfeld_coefficient_mJ_per_K2_per_mol_of_atoms": 0.26, "density_g_per_cm3": 3.73, "volume_Å3_per_atom": 24.61, "magnetic_order": "ferrimagnetic", "kind_of_order_is_decided_in_this_method": true, "net_moment_μB_per_formula_unit": 1.0, "dimensions_of_bonding": 2, "is_polar": false, "nearest_neighbours_Å": {"Cl–Cl": 2.0, "Ag–Cl": 2.42}, "neighbours": {"Ag1": "6 Cl (4 at 2.42 and 2 at 3.25 Å) [AgCl₄ square, angles 86 to 94°; 2 more Cl at 3.84 Å]", "Ag2": "6 Cl (2 at 2.43, 2 at 2.45 and 2 at 3.23 Å)", "Cl1": "3 Ag (2 at 2.45 and 1 at 3.25 Å, the nearest two 96° apart)", "Cl2": "1 Cl at 2.00 Å and 2 Ag at 3.23 Å", "Cl3": "2 Ag at 2.42 and 2.43 Å (122° apart)"}, "shortest_distances_of_other_pairs_Å": {"Ag–Ag": 3.65}, "lowest_mixture_of_other_formulas": [{"formula": "Ag3Cl5", "space_group": "C2/m", "share_of_atoms": 0.727, "formation_energy_eV_per_atom": -0.621, "structure_is_by_analogy": true}, {"formula": "Cl2", "space_group": "Cmce", "share_of_atoms": 0.273, "formation_energy_eV_per_atom": -0.207, "structure_is_from": "the Materials Project"}], "energy_above_that_mixture_meV_per_atom": 45}, "notes_on_the_results": {"notes": ["The states at the Fermi level are averaged over about 0.1 eV. Its bands overlap so little that this average may be what gives it most of them, so they and the Sommerfeld coefficient are only rough.", "The crystal's relaxation began in space group P-1 with 11 atoms in the primitive cell, and ended within 0.03 Å of the higher symmetry of space group C2/m.", "Through its 6 Cl, Ag1 shares corners with 8 Ag (Ag–Cl–Ag 122 to 129°). Through its 6 Cl, Ag2 shares edges with 2 Ag, and corners with 4 Ag (Ag–Cl–Ag 122 to 129°).", "The strongest bonds, judged by their lengths, form layers and separate Cl₂ groups, and the shortest contact between those is Ag–Cl at 3.23 Å.", "Started from a learned potential's guess instead, DFT relaxes the crystal into another form, which isn't clearly lower.", "Another structure of this formula, one from Alexandria in space group P-1, lies 38 meV per atom above the crystal.", "Against the structure on which the magnetic orders were first compared, the lowest one's relaxation strains the crystal by up to 10.1% and shifts atoms by up to 0.50 Å.", "Any gap is under 0.05 eV, as the valence and conduction bands touch or nearly do."]}, "run_times": {"relaxation_and_ground_state": ["The learned potential PET-MAD, first guess at the structure, which DFT may not use (11 atoms): 19 s on 4 vCPUs (Intel Xeon).", "r²SCAN+rVV10 single point, 47 runs (spin-polarised): from 8 s (11 atoms, 4×4×4 k-mesh, light settings) to 79 s (22 atoms, 196 k-points) on 16 vCPUs, summing to 14 min.", "r²SCAN+rVV10 single point, 3 runs (11 atoms): from 14 s (4×4×4 k-mesh, light settings) to 25 s (48 k-points, spin-polarised) on 4 vCPUs (Intel Xeon), summing to 54 s.", "r²SCAN+rVV10 relaxation, 15 runs (spin-polarised): from 10 s (11 atoms, 150 k-points, 2 steps) to 4.0 min (22 atoms, 196 k-points, 18 steps) on 16 vCPUs, summing to 18 min.", "r²SCAN+rVV10 single point with band energies, 4 runs (11 atoms, 324 k-points, spin-polarised): from 22 s (bands at 15 k-points) to 44 s (bands at 288 k-points) on 16 vCPUs (Intel Xeon), summing to 2.2 min.", "Together these used 9.1 vCPU-hours."]}}